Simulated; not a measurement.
{"formula": "PdGe", "space_group": "Pnma", "property": "thermal expansion", "method": {"name": "the quasi-harmonic approximation to first order (Grüneisen's relation), by finite displacements in r²SCAN", "program": "The DFT code for the forces and stresses, with our own scripts for the phonons and their sums", "known_error": "In our test of r²SCAN on 24 metals, mostly elements, the mean coefficient near 300 K was typically 10% from the measured one, and nine in ten were within 27%, while along an axis r²SCAN and PBEsol differed by up to 7 × 10⁻⁶/K in seven metals, and by 17 in a layered one."}, "notes": ["The phonons are frozen waves at 3 special wavevectors, in supercells of up to 32 atoms, with the crystal pulled and pushed by up to 0.8%.", "The modes and the stiffness are kept as at 0 K, so above 300 K a real crystal's coefficient usually rises further than these do.", "The full quasi-harmonic approximation, which lets the crystal soften as it swells, is no surer than the first order. Here the full approximation takes each frequency as a straight line in the strain. In our test on seven cubic crystals, a fifth to a third of its rise over the first-order value came from that simplification.", "In our test, a finer set of wavevectors typically moved the Grüneisen parameter of a group of modes by under 0.1, but by up to 0.4, and its mean frequency by up to 6%.", "The listed modes are at the volume of 0 K, and their Grüneisen parameters are for pressure from all sides. A single mode's is less sure than a group's, above all at a low frequency.", "In a metal the axes are much less sure than their mean.", "Left out are defects, melting and other changes of phase, and any anharmonicity beyond the modes' shift with strain.", "A mean coefficient is over the directions, and at one temperature unless a range is named. The bulk moduli are Reuss's bound. Those at 0 and 300 K are the static lattice's at those temperatures' volumes, so they have only the softening that comes from swelling. The modes are grouped by frequency, and their Grüneisen parameters are weighted by heat capacity. Those, the thermal pressures and any compliances are at the volume of 0 K with zero-point motion, and the mean coefficient is the thermal pressure over three times the modulus there.", "Wavevectors q are in the reciprocal axes of the conventional cell."], "caution": "Some of these results are doubtful; see the notes after them.", "values": {"mean_linear_expansion_at_300_K_1e-6_per_K": 12.4, "expansion_by_axis_at_300_K_1e-6_per_K": {"a": 14.8, "b": 0.9, "c": 21}, "thermal_pressure_by_axis_at_300_K_MPa_per_K": {"a": 5.1, "b": 4.3, "c": 5.6}, "compliances_at_0_K_per_TPa": {"S11": 9.47, "S22": 15.9, "S33": 9.54, "S12": -6.46, "S13": -0.92, "S23": -6.32}, "mean_linear_expansion_by_temperature_1e-6_per_K": {"100 K": 8.8, "200 K": 11.7, "300 K": 12.4, "400 K": 12.6, "500 K": 12.8, "700 K": 12.9, "1000 K": null, "1300 K": null}, "mean_linear_expansion_from_300_to_1000_K_1e-6_per_K": null, "fully_quasi_harmonic_expansion_at_300_K_1e-6_per_K": 13.4, "electrons_part_of_expansion_1e-6_per_K": 0.1, "mean_gruneisen_parameter_at_300_K": 2.0, "mean_frequency_by_third_of_the_modes_cm-1": {"lowest": 89, "middle": 141, "highest": 206}, "gruneisen_parameter_by_third_of_the_modes": {"lowest": 1.8, "middle": 2.2, "highest": 2.1}, "part_of_mean_expansion_by_third_of_the_modes_1e-6_per_K": {"lowest": 3.7, "middle": 4.5, "highest": 4.1}, "thermal_pressure_at_300_K_MPa_per_K": 4.9, "zero_point_swelling_percent_of_volume": 0.41, "volume_at_300_K_Å3_per_atom": 16.33, "density_at_300_K_g_per_cm3": 9.1, "static_bulk_modulus_GPa": 136, "bulk_modulus_at_0_K_GPa": 133, "bulk_modulus_at_300_K_GPa": 128, "heat_capacity_at_constant_pressure_at_300_K_J_per_K_mol_atoms": 24.6, "specific_heat_at_300_K_J_per_g_K": 0.274, "electrons_part_of_heat_capacity_J_per_K_mol_atoms": 0.2, "calculated_wavevectors": [{"at": "q = (0, 0, 1/2)", "percent_of_zone": 25.0, "modes_as_cm-1_and_gruneisen_parameter": [[57, 1.4], [57, 1.4], [71, 1.7], [71, 1.7], [102, 3.2], [102, 3.2], [111, 2.1], [111, 2.1], [118, 2.1], [118, 2.1], [131, 1.8], [131, 1.8], [160, 2.4], [160, 2.4], [161, 1.9], [161, 1.9], [180, 2.37], [180, 2.37], [180, 2.64], [180, 2.64], [219, 1.75], [219, 1.75], [230, 1.76], [230, 1.76]]}, {"at": "q = (0, 1/4, 1/2)", "percent_of_zone": 50.0, "modes_as_cm-1_and_gruneisen_parameter": [[61, 0.4], [61, 0.4], [80, 1.9], [80, 1.9], [99, 2.5], [99, 2.5], [119, 2.1], [119, 2.1], [123, 1.8], [123, 1.8], [129, 2.0], [129, 2.0], [149, 2.5], [149, 2.5], [160, 2.5], [160, 2.5], [186, 2.19], [186, 2.19], [199, 2.38], [199, 2.38], [217, 1.83], [217, 1.83], [223, 1.74], [223, 1.74]]}, {"at": "q = (0, 1/2, 1/2)", "percent_of_zone": 25.0, "modes_as_cm-1_and_gruneisen_parameter": [[73, 0.4], [73, 0.4], [75, 1.6], [75, 1.6], [106, 2.4], [106, 2.4], [118, 1.2], [118, 1.2], [122, 2.3], [122, 2.3], [137, 2.6], [137, 2.6], [147, 2.0], [147, 2.0], [152, 2.8], [152, 2.8], [196, 2.39], [196, 2.39], [211, 2.2], [211, 2.2], [217, 1.98], [217, 1.98], [218, 1.56], [218, 1.56]]}]}, "measured": ["Measured: volume 15.75 Å³/atom (diffraction)."], "structure": {"cell": {"a": 5.764, "b": 3.572, "c": 6.27}, "sites": [["Pd", "4c", 0.0032, 0.25, 0.191], ["Ge", "4c", 0.1853, 0.25, 0.5786]], "relaxed_in": "r²SCAN", "starting_structure": "a measured one from the Crystallography Open Database"}, "ground_state": {"method": "r²SCAN", "program": "dft", "energy_above_hull_meV_per_atom": 0, "magnetic_order": "none"}, "notes_on_the_results": {"notes": ["The wavevectors were chosen by the learned potentials PET-OMAD and PET-MAD, which give 9.0 and 14.3 × 10⁻⁶/K for the mean coefficient at 300 K, on structures that the potentials relaxed and DFT didn't. To judge by them, this set may miss the mean coefficient by 0.4 × 10⁻⁶/K, and an axis by 3.5.", "By 1000 K its length along an axis has changed by over 1.7%, beyond which this first-order theory isn't trusted. At face value, and if the crystal stays solid, its mean coefficients in 10⁻⁶/K are 13.1 at 1000 K, 13.2 at 1300 K and an average of 12.8 from 300 to 1000 K, none of which is counted as a result.", "No mode at these wavevectors has a negative Grüneisen parameter.", "In DFT the crystal has no imaginary mode at the wavevectors that were calculated for these numbers, near the volume that zero-point motion gives it. The electrons are smeared by 0.25 eV, which can hide an instability that comes from states near the Fermi level. The crystal is stable throughout the zone in the learned potentials PET-OMAD, PET-MAD and PET-OMat, on structures that the potentials relaxed and DFT didn't.", "A separate calculation of its harmonic spectrum, by frozen waves, found no imaginary mode at its own wavevectors."]}, "run_times": {"this_property": ["The learned potential PET-OMAD, relaxation, and quasi-harmonic phonons in supercells (8-atom unit cell): 1.7 min on 4 vCPUs (AMD EPYC).", "The learned potential PET-MAD, relaxation, and quasi-harmonic phonons in supercells (8-atom unit cell): 2.9 min on 4 vCPUs (AMD EPYC).", "The learned potential PET-OMat, relaxation, and quasi-harmonic phonons in supercells (8-atom unit cell): 97 s on 4 vCPUs (AMD EPYC).", "r²SCAN single point, 24 runs (8 atoms, 672 k-points): 26 to 36 s each on 4 vCPUs (AMD EPYC), summing to 12 min.", "r²SCAN single point, 60 runs: from 14 s (16 atoms, 112 k-points) to 53 s (32 atoms, 54 k-points) on 16 vCPUs (AMD EPYC), summing to 25 min.", "Together these used 7.9 vCPU-hours."]}}